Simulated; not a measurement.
{"formula": "VOCl", "space_group": "Pmmn", "property": "the band gap as a Kohn–Sham gap plus an explicit derivative discontinuity", "method": {"name": "the GLLB-SC potential, starting from the crystal as relaxed in r²SCAN+U+rVV10 (U = 1 eV on V)", "program": "GPAW 26.7.0", "run_in": "GLLB-SC", "in_general": "Kuisma and colleagues' potential (2010) models exact exchange, and jumps when an electron is added. It runs self-consistently on the ground state's structure, in any antiferromagnetic order, without spin–orbit coupling. Against measured gaps (Tran and Blaha's list, 2017), at measured cells, ours err by 0.35 eV without bias for 29 common s–p semiconductors. They average 0.8 eV too high for 19 wide-gap insulators, and 0.9 too low for four copper(I) compounds. GPAW gives the levels and the discontinuity, and our own scripts find the band edges. Any check in JDFTx uses pseudopotentials from an atomic solver of our own, since it can't read GPAW's files.", "caveats": ["GLLB-SC is erratic for antiferromagnets. In our tests Fe₂O₃'s gap lay 2.8 eV over the measured one, and those of MnO, Cr₂O₃, CoO and NiO 0.3 to 1.3 under."]}, "notes": ["GLLB-SC is erratic for antiferromagnets. In our tests Fe₂O₃'s gap lay 2.8 eV over the measured one, and those of MnO, Cr₂O₃, CoO and NiO 0.3 to 1.3 under. Where a second program found a gap too, that differed from GPAW's by up to 0.9 eV."], "structure": {"origin_choice": 2, "cell": {"a": 3.31, "b": 3.753, "c": 7.917}, "sites": [["V", "2a", 0.25, 0.25, 0.1166], ["O", "2b", 0.25, 0.75, 0.0457], ["Cl", "2b", 0.25, 0.75, 0.6687]], "relaxed_in": "r²SCAN+U+rVV10 (U = 1 eV on V)", "starting_structure": "a measured one from the Crystallography Open Database"}, "values": {"band_gap_in_GLLB-SC_in_eV": 1.56, "excess_of_the_least_direct_gap_over_the_band_gap_in_GLLB-SC_in_eV": 0.02}, "notes_on_the_results": {"notes": ["Band gap in GLLB-SC, by GPAW, on the structure and in the magnetic order that r²SCAN+U+rVV10 gave: 1.56 eV, indirect. The least direct gap is 1.58 eV. That is in the zone of the magnetic cell, which is twice as large as the crystal's primitive cell and folds its bands. It began from free atoms with the ground state's moments, so a shell that has a choice of orbitals may have filled others than the ground state's.", "The Kohn–Sham levels lie 1.13 eV apart, and the derivative discontinuity raises the empty ones by 0.43 eV.", "Band gap in r²SCAN+U+rVV10 itself, by our DFT code in the ground state: 1.56 eV, indirect.", "Moments within atomic spheres in GLLB-SC: V 2.14 μB (r²SCAN+U+rVV10 has 1.51)."], "on_the_method": {"caveats": ["The least direct gap is 1.58 eV. That is in the zone of the magnetic cell, which is twice as large as the crystal's primitive cell and folds its bands. It began from free atoms with the ground state's moments, so a shell that has a choice of orbitals may have filled others than the ground state's."]}}, "run_times": {"this_calculation": ["GPAW, GLLB-SC ground state and band-edge search (12 atoms, 63 k-points, spin-polarised): 5.8 min on 16 vCPUs (Intel Xeon)."]}}